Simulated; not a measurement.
{"series": "adsorption of a growth species, as the face changes (reaction: GaCH₃(g) → GaCH₃*; crystal: Si; cover: none)", "what_changes": "the face", "about": "These values are gathered from the members' own records, and the series may have further members that aren't given here. A pair of members is compared in the methods that have both. The methods disagree on it if two put it in opposite orders, each by more than any stated margin, and it's otherwise too close to tell if one is within that margin. Signs are counted likewise. A percentage is null where the mean size is within the margin. Agreement between methods doesn't show that they're right.", "quantities": [{"quantity": "the adsorption energy, in eV", "methods_and_checks": ["Plane-wave PAW DFT on slabs in the DFT code, with no zero-point terms. A learned potential proposed the structures, r²SCAN+rVV10 converged them, and any other method is a single point on those. This sort of step hasn't been checked against measurements. Where 17 of our saddles' energies from the gas were set against experiments, mostly for small molecules on silicon and metals, r²SCAN+rVV10 was off by 0.38 eV on average (70% of their mean size), and too low in 16. On the same structures the error was 0.30 eV (55%) in rev-vdW-DF2, 0.28 eV (51%) in RPBE. RPBE has no dispersion term, so can put a state that dispersion binds, as it does a large adsorbed molecule, far too high. The methods' agreement is therefore also counted without it."], "members": [{"member": "(001)-2×1", "r²SCAN+rVV10": -2.56, "HSE06-D3(BJ)": -2.47, "rev-vdW-DF2": -2.14, "RPBE": -1.63}, {"member": "(111)-2×2 with adatoms", "note": "Its own record lists a doubt.", "r²SCAN+rVV10": -2.38, "HSE06-D3(BJ)": -2.5, "rev-vdW-DF2": -1.99, "RPBE": -1.58}], "agreement": {"margin": 0.03, "all methods but RPBE": {"on_each_member's_sign": {"agree": 2, "disagree": 0}, "on_each_pair's_order": {"agree": 0, "disagree": 0, "too_close_to_tell": 1}}, "all methods": {"on_each_member's_sign": {"agree": 2, "disagree": 0}, "on_each_pair's_order": {"agree": 0, "disagree": 0, "too_close_to_tell": 1}}, "HSE06-D3(BJ) against r²SCAN+rVV10": {"on_each_member's_sign": {"agree": 2, "disagree": 0}, "on_each_pair's_order": {"agree": 0, "disagree": 0, "too_close_to_tell": 1}, "mean_difference": -0.015, "mean_absolute_difference_as_percent_of_the_mean_size": 4.3, "mean_absolute_difference_in_changes_between_members_as_percent_of_their_mean_size": 116.7}, "rev-vdW-DF2 against r²SCAN+rVV10": {"on_each_member's_sign": {"agree": 2, "disagree": 0}, "on_each_pair's_order": {"agree": 1, "disagree": 0}, "mean_difference": 0.405, "mean_absolute_difference_as_percent_of_the_mean_size": 16.4, "mean_absolute_difference_in_changes_between_members_as_percent_of_their_mean_size": 16.7}, "RPBE against r²SCAN+rVV10": {"on_each_member's_sign": {"agree": 2, "disagree": 0}, "on_each_pair's_order": {"agree": 1, "disagree": 0}, "mean_difference": 0.865, "mean_absolute_difference_as_percent_of_the_mean_size": 35.0, "mean_absolute_difference_in_changes_between_members_as_percent_of_their_mean_size": 72.2}}}]}